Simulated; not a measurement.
{"formula": "BiMg2O2(PO4)", "space_group": "Cmcm", "property": "refractive index and optical absorption", "method": {"name": "r²SCAN by independent particles, moved to HSE06's gap, without excitons, local fields, phonons or spin–orbit coupling", "program": "dft", "known_error": "In our tests on 54 crystals with direct gaps over 1.2 eV, it missed the refractive index measured below the gap by 3% on average, while Abbe numbers were about a quarter too high, and absorption near the edge was often only half the measured."}, "notes": ["If p, d or f levels of Bi form a band edge, spin–orbit coupling mixes them, which can shrink the spread between polarisations.", "The onsets share the error of HSE06's gap. In our tests on 56 compounds of Tl, Pb or Bi, HSE06 without spin–orbit coupling missed the measured gap by 0.5 eV on average, and was usually too wide.", "Coordinates of k are in the reciprocal axes of the conventional cell.", "The remaining notes are on the crystal's structure and ground state.", "With spin–orbit coupling a gap in r²SCAN is usually too narrow, so it needn't be nearer the real one than the gap without."], "caution": "Some of these results are doubtful; see the notes after them.", "structure": {"cell": {"a": 7.802, "b": 11.938, "c": 5.285}, "sites": [["Bi", "4c", 0, 0.0969, 0.25], ["Mg", "8g", 0.1954, 0.4037, 0.25], ["P", "4c", 0, 0.698, 0.25], ["O", "8e", 0.1712, 0, 0], ["O", "8f", 0, 0.3764, 0.5079], ["O", "8g", 0.1622, 0.7691, 0.25]], "relaxed_in": "r²SCAN", "starting_structure": "a calculated one from the Materials Project"}, "values": {"refractive_index_at_long_wavelengths": 1.83, "electronic_permittivity": 3.35, "refractive_index_at_589_nm": 1.86, "refractive_index_at_589_nm_by_polarisation": {"along a": 1.87, "along b": 1.82, "along c": 1.9}, "birefringence_at_long_wavelengths": 0.064, "birefringence_at_589_nm": 0.074, "abbe_number": 37, "onset_of_direct_absorption_at_1_per_μm_eV": 5.08, "onset_above_band_gap_eV": 0.01, "onset_of_direct_absorption_at_10_per_μm_eV": 6.36, "direct_absorption_at_589_nm_per_μm": 0, "efficiency_of_an_ideal_solar_cell_0.5_μm_thick_by_direct_absorption_percent": 0.0}, "ground_state": {"method": "r²SCAN", "program": "dft", "energy_above_hull_meV_per_atom": 0, "magnetic_order": "none"}, "notes_on_the_results": {"notes": ["Every transition is moved up by 0.78 eV, which makes the least direct gap 5.08 eV, as in HSE06. That is also its band gap, to within 0.02 eV.", "The transition across r²SCAN's least direct gap, at a point near k = (0.5, 0, 0), is allowed: its Kane energy 2|p|²/m is 1.8 eV, as a mean over polarisations (0.00 along a, 0.67 along b and 4.8 along c). That is summed over the 2 transitions within about 0.03 eV of the lowest.", "Some polarisation reaches 1 per μm at 5.08 eV, and at 5.57 eV all of them do, a spread of 0.49 eV. By axis, it is first reached at 5.57 eV along a, 5.10 eV along b and 5.08 eV along c.", "Up to 12 eV, the mean ε₂, smoothed, has peaks of 5.4 at 6.9 eV and 2.4 at 10.0 eV.", "Spin–orbit coupling, which is left out, narrows the least direct gap by 0.45 eV, and may move the onsets by as much.", "The remaining notes are on the crystal's structure and ground state.", "Without spin–orbit coupling, a wide gap in r²SCAN of an oxide of Bi is typically within about 10% of the measured edge of absorption."]}, "run_times": {"this_property": ["HSE06 single point with band energies (20 atoms, 36 k-points, bands at 3 k-points): 84 s on 16 vCPUs (AMD EPYC).", "r²SCAN single point with independent-particle optics, 2 runs (20 atoms, 72 k-points): 23 s (1 k-point for the optics, 34 empty bands) and 8.8 min (56 empty bands) on 4 vCPUs (Intel Xeon).", "Together these used 59 vCPU-minutes."]}}